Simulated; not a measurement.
{"formula": "SrGa2O4", "space_group": "P2_1/c", "property": "relaxed structure and ground state", "method": {"name": "r²SCAN+rVV10", "program": "dft", "in_general": "The crystal is relaxed with density functional theory in a plane-wave PAW code, using r²SCAN+rVV10, with spin. That is r²SCAN, a meta-GGA functional, with the nonlocal rVV10 term for dispersion forces. DFT starts from a learned potential's guess (PET-MAD or PET-OMat) where that lies near the starting structure, and from the starting structure too where the guess goes far. A few collinear magnetic orders are tried wherever a moment survives, and the relaxation keeps the starting symmetry unless such an order lowers it. All this is at 0 K, for perfectly ordered crystals, without zero-point energy, spin–orbit coupling or a Hubbard U."}, "structure": {"cell": {"a": 8.333, "b": 8.949, "c": 10.654, "beta": 93.93}, "sites": [["Sr", "4e", 0.0058, 0.2105, 0.369], ["Sr", "4e", 0.463, 0.7357, 0.1524], ["Ga", "4e", 0.1772, 0.0545, 0.1405], ["Ga", "4e", 0.2211, 0.5648, 0.37], ["Ga", "4e", 0.2939, 0.1087, 0.6213], ["Ga", "4e", 0.3038, 0.5946, 0.8906], ["O", "4e", 0.0225, 0.0133, 0.8191], ["O", "4e", 0.1501, 0.2432, 0.077], ["O", "4e", 0.2157, 0.564, 0.0423], ["O", "4e", 0.2246, 0.7503, 0.2923], ["O", "4e", 0.2596, 0.5877, 0.5399], ["O", "4e", 0.2825, 0.0802, 0.2989], ["O", "4e", 0.3553, 0.0565, 0.7858], ["O", "4e", 0.4902, 0.1626, 0.5664]], "relaxed_in": "r²SCAN+rVV10", "starting_structure": "a calculated one from the Materials Project", "before_relaxation": {"space_group": "P2_1/c", "cell": {"a": 8.396, "b": 9.012, "c": 10.71, "beta": 94}, "sites": [["Sr", "4e", 0.0044, 0.2119, 0.3685], ["Sr", "4e", 0.4641, 0.7375, 0.1508], ["Ga", "4e", 0.1777, 0.056, 0.1397], ["Ga", "4e", 0.2207, 0.5647, 0.3697], ["Ga", "4e", 0.2938, 0.1075, 0.6202], ["Ga", "4e", 0.3044, 0.5945, 0.8899], ["O", "4e", 0.0214, 0.0114, 0.8202], ["O", "4e", 0.1514, 0.244, 0.0754], ["O", "4e", 0.2165, 0.5652, 0.0418], ["O", "4e", 0.2265, 0.7496, 0.2922], ["O", "4e", 0.2607, 0.5858, 0.5396], ["O", "4e", 0.2828, 0.0796, 0.2981], ["O", "4e", 0.3519, 0.0588, 0.7857], ["O", "4e", 0.49, 0.1609, 0.5663]]}}, "values": {"volume_Å3_per_atom": 14.15, "density_g_per_cm3": 4.88, "formation_energy_eV_per_atom": -2.502, "cohesive_energy_eV_per_atom": 5.27, "band_gap_eV": 3.81, "least_direct_gap_eV": 3.81, "magnetic_order": "none"}, "notes_on_the_results": {"notes": ["Relaxed SrGa₂O₄: space group P2_1/c, 56 atoms in the primitive cell, 14.15 Å³ per atom, 4.88 g/cm³", "Neighbours: Sr1 has 7 O at 2.48 to 3.06 Å [2 more O at 3.42 to 3.47 Å]. Sr2 has 8 O (6 at 2.46 to 2.77 and 2 at 3.13 to 3.14 Å) [1 more O at 3.69 Å]. Ga1, Ga2, Ga3 and Ga4 have 4 O at 1.83 to 1.86 Å [GaO₄ tetrahedron, angles 100 to 124°]. O1, O3, O4 and O6 have 2 Ga at 1.83 to 1.86 Å (112 to 128° apart) and 2 Sr at 2.50 to 2.83 Å. O2 has 2 Ga at 1.83 Å (121° apart) and 1 Sr at 2.48 Å. O5, O7 and O8 have 2 Ga at 1.83 to 1.85 Å (117 to 132° apart) and 2 Sr (1 at 2.46 to 2.56 and 1 at 3.06 to 3.14 Å). The shortest Ga–Ga distance is 3.06 Å, Sr–Ga 3.22 Å and Sr–Sr 3.90 Å.", "Formation energy: −2.502 eV per atom, from fcc Sr (space group Fm-3m, ferromagnetic in r²SCAN+rVV10, unlike the real metal; the moments lower it by about 8 meV per atom), α-Ga (space group Cmce) and O₂ molecules.", "Magnetism: no moments survive from a start with parallel spins.", "Band gap (r²SCAN+rVV10): 3.81 eV, direct, at Γ."]}, "run_times": {"this_calculation": ["The learned potential PET-MAD, first guess at the structure, which DFT may not use (56 atoms): 24 s on 4 vCPUs (Intel Xeon).", "r²SCAN+rVV10 single point, 2 runs (56 atoms): 22 s (54 k-points) and 35 s (12 k-points, spin-polarised) on 16 vCPUs.", "r²SCAN+rVV10 relaxation (56 atoms, 12 k-points, 5 steps): 17 s on 16 vCPUs (AMD EPYC).", "r²SCAN+rVV10 single point with band energies, 2 runs (56 atoms, 12 k-points): 16 s (bands at 5 k-points) and 35 s (bands at 59 k-points) on 16 vCPUs (AMD EPYC).", "Together these used 35 vCPU-minutes."]}}